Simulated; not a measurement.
{"formula": "K2CeU2Se6", "space_group": "C2/m", "property": "magnetic ordering temperature, exchange couplings and magnons", "method": {"name": "r²SCAN linear response, with a classical Monte Carlo", "program": "The DFT code and UppASD 6.0.2", "known_error": "Our tests had too few crystals with such spins to give its error."}, "notes": ["These values belong to the calculated collinear order, which may well not be the real one, and another order would have others.", "Because of the f moments of Ce and U, none of the figures below is given as a value.", "The spins are turned slightly, with all the electrons free to relax, and the energy is mapped on E = −Σ J e·e over pairs of unit vectors, so a positive J favours parallel spins.", "The response is on a k-mesh of 60 points, with 232 empty bands and a smearing of 0.05 eV.", "The Curie–Weiss temperature is much rougher than an ordering temperature, and can have the wrong sign where couplings compete.", "The remaining notes are on the crystal's structure and ground state.", "r²SCAN leaves the 4f electron of trivalent Ce at the Fermi level, which can make an insulator a metal. A partly filled 4f shell has several states in r²SCAN, and a calculation can end in one that is up to 0.1 eV per atom above the lowest.", "A partly filled 5f shell has several states in r²SCAN, and a calculation can end in one that is up to 0.1 eV per atom above the lowest, with another gap and another ranking of the magnetic orders.", "The ground state's moments on uranium are the spins alone, without the orbital moments that spin–orbit coupling brings. The real moments on uranium, and their order, may be quite different, or they may vanish.", "r²SCAN puts the filled 5f levels of uranium too high and the empty ones too low, so the real gap may be much wider than r²SCAN's.", "r²SCAN+rVV10 can choose the wrong magnetic order, or give one to a crystal that really has none."], "caution": "Some of these results are doubtful; see the notes after them.", "structure": {"cell": {"a": 7.365, "b": 12.881, "c": 7.978, "beta": 107.64}, "sites": [["K", "4g", 0, 0.1647, 0], ["Ce", "2c", 0, 0, 0.5], ["U", "4h", 0, 0.3343, 0.5], ["Se", "4i", 0.2728, 0, 0.2912], ["Se", "8j", 0.2383, 0.1716, 0.7061]], "relaxed_in": "r²SCAN+rVV10", "starting_structure": "a calculated one from the Alexandria database"}, "values": {"curie_temperature_K": null}, "ground_state": {"method": "r²SCAN+rVV10", "program": "dft", "energy_above_hull_meV_per_atom": 23, "magnetic_order": "ferromagnetic", "kind_of_order_is_decided_in_this_method": false}, "notes_on_the_results": {"notes": ["In this calculation it is an insulator, with a gap of 0.12 eV. That is judged on a k-mesh, between whose points so narrow a gap may close. Its spins are Ce 1.03 and U 2.49 μB, with what they induce around them. Spin–orbit coupling is left out, and the functional describes the f moments of Ce and U badly, so what follows may be far from the truth.", "The chief couplings in meV, each with the first atom's number of such neighbours: Ce–U +0.8 (4 at 4.26 Å), +0.5 (2 at 4.31 Å); U–U +40.9 (1 at 4.27 Å), +11.1 (2 at 4.27 Å), +0.01 (2 at 8.01 Å).", "All of one atom's couplings add up to: Ce +3.89, U +66.0 meV. The model fades them out between 7 and 14 Å, and each sum is of the faded ones, though the chief couplings are given whole. Pairs that the crystal's symmetry relates have different couplings in this order, which no Heisenberg model on a rigid lattice would give. One cause may be that the order strains the cell, so that the pairs' lengths differ from those listed by up to 0.02 Å. The couplings are therefore averaged for all but the magnons, and then add up to: Ce +3.89, U +66.0 meV.", "In the model this order is stable against every small turn, so no spiral, canting or other order lies lower.", "In a classical Monte Carlo (UppASD) it orders at 84 K, against 249 K in mean field. In one direction its order has next to no stiffness, since its layers or chains are hardly coupled or since couplings cancel, and a lone layer or chain of such spins never quite orders. So the Monte Carlo's figure is only an estimate: the temperature at which the order spreads across the finite sample that was simulated, or across one of its layers. Whether and where the real crystal orders would depend on its anisotropy and on quantum fluctuations, which are left out. The Curie–Weiss temperature is +234 K for these classical spins.", "Magnons, by UppASD's linear spin-wave theory without anisotropy: their band is 104 meV wide, and the stiffness D of ħω = Dq² is 28 meV Å², the geometric mean of three principal values that run from 0.85 to 240. That is an exchange stiffness A of 0.19 pJ/m.", "With the same couplings, quantum spins that all had one S would have mean-field and Curie–Weiss temperatures (S + 1)/S times as large as these classical ones. But the model's moments differ in size, and if the real spins do too, no such factor holds.", "The remaining notes are on the crystal's structure and ground state.", "The magnetic order is undecided, since an order that lay near or below parallel spins in rougher runs has no final run on this structure.", "A distortion to a lower symmetry strains the crystal by up to 0.4% and shifts atoms by up to 0.02 Å, which is averaged out in the structure that is given."]}, "run_times": {"this_property": ["r²SCAN single point (22 atoms, 24 k-points, spin-polarised, light settings): 1.8 min on 16 vCPUs (Intel Xeon).", "r²SCAN single point with exchange couplings (22 atoms, 60 k-points, spin-polarised): 37 min on 32 vCPUs (AMD EPYC).", "UppASD, classical Heisenberg Monte Carlo temperature scan with the model's ground state and spin waves (6 spins and 270 couplings per cell, supercells of some thousands of spins): 46 s on 16 vCPUs (AMD EPYC).", "Together these used 21 vCPU-hours."]}}